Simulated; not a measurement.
{"formula": "C5H11CuN3O3", "space_group": "P-1", "property": "magnetic ground state among collinear orders", "method": {"name": "r²SCAN+rVV10", "program": "dft", "known_error": "On insulators without a U in our tests, it told rightly whether a magnet has a net moment or is an antiferromagnet in 124 of 135, missed measured ordered moments by 0.4 μB on average, and gave an order to 9 of 22 that really have none. Its competing phases and elements may have used any of our builds. Put on one zero, their energies agreed within 0.13 meV per atom in nine of ten, but about one magnetic run in fifty ended in another state."}, "notes": ["The moments are spins alone, and a site's is that within a sphere whose radius is about 0.4 of its atom's shortest bond.", "r²SCAN binds monovalent Cu in oxides too weakly against divalent Cu and the metal, by about 0.1 eV for each Cu atom in our test against measurement. So it makes Cu₂O unstable against CuO and Cu, though the real one is stable.", "Without a U, the gap in r²SCAN+rVV10 of a compound with moments on an open d shell can be several times too narrow."], "caution": "Some of these results are doubtful; see the notes after them.", "values": {"magnetic_order": "antiferromagnetic", "kind_of_order_is_decided_in_this_method": true, "net_moment_μB_per_formula_unit": 0.0, "site_moments_μB": {"Cu": [0.61, -0.61]}, "list_of_orders": [{"order": "the ground state's order (spins opposed in all of the Cu–Cu pairs at 3.07 Å, none at 3.67 Å, all at 7.02 Å and all at 11.87 Å)", "energy_meV_per_magnetic_atom": -100}, {"order": "spins opposed in all of the Cu–Cu pairs at 3.07 Å, none at 3.67 Å, all at 7.02 Å and none at 11.87 Å", "energy_meV_per_magnetic_atom": -99}, {"order": "spins opposed in all of the Cu–Cu pairs at 3.07 Å, all at 3.67 Å, all at 7.02 Å and none at 11.87 Å", "energy_meV_per_magnetic_atom": -99}, {"order": "spins opposed in all of the Cu–Cu pairs at 3.07 Å, all at 3.67 Å, none at 7.02 Å and none at 11.87 Å", "energy_meV_per_magnetic_atom": -99}, {"order": "parallel spins", "energy_meV_per_magnetic_atom": 0}]}, "structure": {"cell": {"a": 3.674, "b": 7.447, "c": 14.297, "alpha": 97.8, "beta": 90.3, "gamma": 98.56}, "sites": [["Cu", "2i", 0.1308, 0.4144, 0.4048], ["C", "2i", 0.2008, 0.3615, 0.2031], ["C", "2i", 0.221, 0.2408, 0.5787], ["C", "2i", 0.2304, 0.3086, 0.0354], ["C", "2i", 0.368, 0.1265, 0.2758], ["C", "2i", 0.4633, 0.122, 0.8301], ["O", "2i", 0.1115, 0.3849, 0.5375], ["O", "2i", 0.1538, 0.4235, 0.1192], ["O", "2i", 0.4739, 0.9587, 0.2637], ["N", "2i", 0.1333, 0.4715, 0.278], ["N", "2i", 0.307, 0.1976, 0.1977], ["N", "2i", 0.3383, 0.1973, 0.3637], ["H", "2i", 0.0143, 0.1165, 0.5688], ["H", "2i", 0.0552, 0.5888, 0.2618], ["H", "2i", 0.0568, 0.175, 0.0296], ["H", "2i", 0.17, 0.3809, 0.9772], ["H", "2i", 0.275, 0.28, 0.6546], ["H", "2i", 0.2543, 0.0328, 0.863], ["H", "2i", 0.2835, 0.8508, 0.1269], ["H", "2i", 0.3694, 0.2513, 0.8221], ["H", "2i", 0.4824, 0.2067, 0.55], ["H", "2i", 0.4096, 0.1144, 0.4092], ["H", "2i", 0.5177, 0.2885, 0.0353]], "relaxed_in": "r²SCAN+rVV10", "starting_structure": "a measured one from the Crystallography Open Database"}, "ground_state": {"method": "r²SCAN+rVV10", "program": "dft", "energy_above_hull_meV_per_atom": 234}, "notes_on_the_results": {"notes": ["By their coarse meshes of k-points, the list's energies can be several meV off.", "Some of its opposed spins lie within one molecule or ion, so they may only be paired there, with no long-range order.", "Its volume ends 9% smaller than in the measured structure from which it began. The calculation leaves out thermal and zero-point expansion.", "Spins are opposed in all of the Cu–Cu pairs at 3.07 Å and in none at 3.67 Å. The spins form alternating (001) layers, 2.7 to 11.5 Å apart.", "This is the lowest state found from 29 collinear starts. The list's distances and energies, per Cu, are from rougher runs with fewer k-points, on one structure close to the final one. With the two compared states relaxed and with the full k-points, this state lies 67 meV per Cu below parallel spins. The list leaves out further states, from −0.2 up."]}}